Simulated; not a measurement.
{"reaction": "Ga(iPr-fmd)3 → Ga(iPr-fmd)2 + iPr-fmd", "what": "Loss of iPr-fmd from tris(N,N'-diisopropylformamidinato)gallium as a radical, in the gas", "ligands": {"iPr-fmd": "N,N'-diisopropylformamidinato"}, "about": "Each species is calculated as one uncharged molecule in vacuum, in its lowest form found, whatever its form in a real solid, liquid or vapour. Molecules are chosen to fill series, and some have never been made.", "series": ["Loss of iPr-fmd from M(iPr-fmd)3 as a radical, in the gas", "Loss of X from GaX3 as a radical, in the gas"], "method": {"program": "The DFT code, in Gaussian basis sets, with all electrons and scalar relativity (X2C).", "structures": "Shapes, conformers and spins were searched with the learned potential OrbMol-v2. The lowest few of each spin were then relaxed in PBE0-D3(BJ), which also gave the harmonic vibrations. That used x2c-TZVPPall on C and H, and the energies' basis on other atoms.", "energies": "Single points on those structures, each with a search for lower electronic states, in x2c-TZVPPall (quadruple zeta from K on) with added diffuse functions, and with no counterpoise correction. Open shells are unrestricted, and so is a singlet where that lowers it. Each species has the spin that is lowest in ωB97M-V, which is the main method. ωB97M(2) is a double hybrid.", "thermal_terms": "An ideal gas at 1 bar, of rigid rotors with PBE0-D3(BJ)'s unscaled harmonic vibrations. The entropy of modes under about 100 cm⁻¹ is damped by Grimme's formula. Only one conformer counts, so entropies and free energies of floppy molecules are rough. All the methods share these terms, and the spin–orbit shift.", "charges_and_bond_orders": "Intrinsic charges and spin populations come from the DFT code's own form of intrinsic atomic orbitals, and bond orders are Wiberg–Mayer indices in similar orbitals.", "spin_orbit_coupling": "Only degenerate radicals' first-order lowering is counted, from their PBE0 orbitals, or for a free atom from the DFT code's built-in PBE atom."}, "check_against_measurements": "This reaction counts as unchecked, as the check had too few cases like it. On 36 measured main-group bond enthalpies (nearly all to H, halogens or alkyls, and none of them to Ga or In), ωB97M-V is off by a mean of 10 kJ/mol (3.1%), and passes the marks that were set beforehand.", "check_of_the_search": "Of 139 random reactions that were searched again, with 2.5 times the effort and other random starts, 0 of 263 species and 2 of 32 saddles came out over 4 kJ/mol lower. The largest fall in a barrier was 41 kJ/mol (13%). The reaction enthalpies moved by a mean of 0.1 kJ/mol (0.04%). That leaves out 1 whose repeat hadn't ended.", "products_less_reactants": {"enthalpy_at_298_K_kJ_per_mol": {"ωB97M-V": 368.5, "PBE0-D3(BJ)": 349.1, "r²SCAN-D4": 336.4, "ωB97M(2)": 371.2}, "agreement": "The 4 values agree on its sign. They span 35 kJ/mol, or 9% of ωB97M-V's.", "its_parts_kJ_per_mol": {"ωB97M-V electronic energy": 380.1, "spin–orbit shift": 0.0, "PBE0-D3(BJ) zero-point energy": -12.9, "heating to 298 K": 1.3}, "PBE0-D3(BJ)_entropy_at_298_K_J_per_mol_K": 248, "ωB97M-V_Gibbs_energy_at_1_bar_kJ_per_mol": {"298 K": 295, "500 K": 243, "700 K": 193}, "D3(BJ)_dispersion's_part_of_PBE0's_value_kJ_per_mol": 57.6}, "the_broken_bond_in_PBE0-D3(BJ)": {"ligand": "iPr-fmd", "binds": "by 2 of its 2 possible donor atoms", "distances_Å": {"Ga–N": [2.081, 2.083]}, "sum_of_those_bonds'_orders": 0.91, "ligand's_intrinsic_charge_e": -0.28, "ligand's_Bader_charge_e": -0.61, "electronic_energy_to_part_the_unrelaxed_fragments_kJ_per_mol": 402, "their_relaxation_afterwards_kJ_per_mol": {"the rest": -15, "the ligand": -28}}, "ceilings_on_the_rate": {"method": "A rough ceiling, as no path was searched: the equilibrium constant, times the rate at which the two products would rejoin if every collision of hard spheres 5 Å across did so, and at most kT/h. A barrier to rejoining, a change of spin or the need to line up makes the real rate lower, perhaps by powers of ten. It's the forward rate alone, in the high-pressure limit, so a small molecule at a reactor's pressure can be far slower, and a surface far faster. The rates aren't checked against measurements, and an error of 10 kJ/mol changes one 8-fold at 300 °C. The methods share their entropies, whose error can be tenfold too, and isn't in the spread.", "200 °C": {"log10_of_the_rate_per_s": {"ωB97M-V": -18.0, "PBE0-D3(BJ)": -15.9, "r²SCAN-D4": -14.5, "ωB97M(2)": -18.3}, "spread_across_methods_in_powers_of_ten": 3.8, "in_ωB97M-V": {"set_by": "the products' parting", "ΔH_kJ_per_mol": 367, "log10_of_the_prefactor_of_exp(−ΔH/RT)_per_s": 22.5}}, "300 °C": {"log10_of_the_rate_per_s": {"ωB97M-V": -10.9, "PBE0-D3(BJ)": -9.2, "r²SCAN-D4": -8.0, "ωB97M(2)": -11.2}, "spread_across_methods_in_powers_of_ten": 3.2, "in_ωB97M-V": {"set_by": "the products' parting", "ΔH_kJ_per_mol": 366, "log10_of_the_prefactor_of_exp(−ΔH/RT)_per_s": 22.4}}, "400 °C": {"log10_of_the_rate_per_s": {"ωB97M-V": -6.0, "PBE0-D3(BJ)": -4.5, "r²SCAN-D4": -3.5, "ωB97M(2)": -6.2}, "spread_across_methods_in_powers_of_ten": 2.7, "in_ωB97M-V": {"set_by": "the products' parting", "ΔH_kJ_per_mol": 364, "log10_of_the_prefactor_of_exp(−ΔH/RT)_per_s": 22.3}}}, "species": [{"species": "Ga(iPr-fmd)3", "name": "tris(N,N'-diisopropylformamidinato)gallium", "formula": "C21H45GaN6", "spin": "singlet", "starts_relaxed": {"by the learned potential": 68, "by DFT, until clearly higher": 2}, "in_PBE0-D3(BJ)": {"bonds_to_the_centre": [{"ligand": "iPr-fmd", "count": 2, "binds": "by 2 of its 2 possible donor atoms", "distances_Å": {"Ga–N": [2.053, 2.102]}, "sum_of_those_bonds'_orders": 0.91, "ligand's_intrinsic_charge_e": -0.29}, {"ligand": "iPr-fmd", "count": 1, "binds": "by 2 of its 2 possible donor atoms", "distances_Å": {"Ga–N": [2.081, 2.083]}, "sum_of_those_bonds'_orders": 0.91, "ligand's_intrinsic_charge_e": -0.28}], "angles_degrees": {"N–Ga–N": [64, 99, 100, 101, 155, 156]}, "centre's_charge_e": {"intrinsic": 0.86, "Bader": 1.85}, "dipole_moment_D": 0.13, "highest_filled_level_eV": -5.56, "orbital_gap_eV": 5.34, "zero_point_energy_kJ_per_mol": 1708.3, "entropy_at_298_K_J_per_mol_K": 887, "strongest_harmonic_infrared_bands_[cm⁻¹,km/mol]": [[1637, 479], [1664, 1196], [2979, 196], [3126, 348], [3136, 200]], "atoms_Å": "Ga 0.000 0.000 0.000; C 3.045 -1.838 1.709; C 2.679 -0.371 1.904; C 3.916 0.470 2.181; N 1.886 0.111 0.802; C 2.338 0.765 -0.241; N 1.441 0.989 -1.167; C 1.731 1.742 -2.361; C 1.618 0.858 -3.596; C 0.808 2.947 -2.469; H 3.723 -1.951 0.859; H 3.536 -2.243 2.598; H 2.150 -2.425 1.506; H 2.037 -0.314 2.790; H 3.656 1.524 2.304; H 4.403 0.129 3.096; H 4.648 0.388 1.374; H 3.372 1.111 -0.341; H 2.767 2.107 -2.299; H 2.305 0.013 -3.533; H 1.846 1.422 -4.503; H 0.604 0.465 -3.684; H -0.233 2.617 -2.453; H 0.958 3.624 -1.628; H 0.986 3.497 -3.395; C -0.170 -3.831 -2.366; C 0.554 -2.529 -2.057; C 2.058 -2.749 -1.945; N 0.045 -1.846 -0.895; C -0.499 -2.417 0.153; N -0.767 -1.595 1.135; C -1.422 -2.021 2.346; C -0.494 -1.866 3.543; C -2.714 -1.246 2.556; H -1.249 -3.676 -2.429; H 0.025 -4.590 -1.604; H 0.174 -4.234 -3.320; H 0.388 -1.853 -2.904; H 2.279 -3.452 -1.138; H 2.560 -1.809 -1.720; H 2.467 -3.151 -2.875; H -0.726 -3.485 0.214; H -1.673 -3.088 2.248; H -0.211 -0.819 3.665; H 0.417 -2.450 3.406; H -0.983 -2.197 4.463; H -3.193 -1.527 3.497; H -2.503 -0.175 2.578; H -3.413 -1.433 1.741; C 0.420 3.675 1.401; C -0.636 2.701 1.905; C -0.234 2.126 3.253; N -0.860 1.636 0.959; C -1.838 1.653 0.090; N -1.765 0.725 -0.831; C -2.849 0.434 -1.735; C -3.693 -0.730 -1.229; C -2.306 0.139 -3.123; H 1.358 3.145 1.221; H 0.603 4.469 2.129; H 0.106 4.134 0.462; H -1.578 3.255 2.034; H 0.685 1.545 3.147; H -1.010 1.467 3.645; H -0.055 2.920 3.980; H -2.653 2.386 0.129; H -3.497 1.321 -1.799; H -3.068 -1.617 -1.113; H -4.132 -0.495 -0.258; H -4.501 -0.962 -1.927; H -1.746 0.989 -3.513; H -1.636 -0.722 -3.081; H -3.116 -0.091 -3.819"}}, {"species": "Ga(iPr-fmd)2", "name": "bis(N,N'-diisopropylformamidinato)gallium", "formula": "C14H30GaN4", "spin": "doublet", "⟨S²⟩_in_ωB97M-V": 0.752, "starts_relaxed": {"by the learned potential": 68, "by DFT, until clearly higher": 2}, "in_PBE0-D3(BJ)": {"bonds_to_the_centre": [{"ligand": "iPr-fmd", "count": 2, "binds": "by 2 of its 2 possible donor atoms", "distances_Å": {"Ga–N": [2.002, 2.21]}, "sum_of_those_bonds'_orders": 1.0, "ligand's_intrinsic_charge_e": -0.26}], "angles_degrees": {"N–Ga–N": [63, 104, 108, 160]}, "centre's_charge_e": {"intrinsic": 0.51, "Bader": 1.19}, "centre's_intrinsic_spin_population": 0.76, "dipole_moment_D": 1.51, "highest_filled_level_eV": -4.48, "orbital_gap_eV": 2.93, "zero_point_energy_kJ_per_mol": 1135.4, "entropy_at_298_K_J_per_mol_K": 694, "strongest_harmonic_infrared_bands_[cm⁻¹,km/mol]": [[1376, 212], [1630, 194], [1642, 982], [3028, 175], [3129, 248]], "atoms_Å": "Ga 0.000 0.000 0.000; C 0.398 -3.585 1.743; C 1.600 -2.953 1.054; C 2.626 -2.491 2.074; N 1.187 -1.852 0.218; C 1.003 -2.007 -1.063; N 0.358 -1.036 -1.675; C 0.212 -0.966 -3.109; C 0.902 0.275 -3.655; C -1.258 -1.000 -3.498; H -0.321 -3.953 1.009; H -0.108 -2.843 2.365; H 0.702 -4.420 2.380; H 2.069 -3.719 0.415; H 2.967 -3.327 2.688; H 2.185 -1.743 2.736; H 3.493 -2.045 1.584; H 1.351 -2.894 -1.610; H 0.702 -1.852 -3.538; H 1.966 0.262 -3.418; H 0.788 0.341 -4.740; H 0.465 1.169 -3.205; H -1.779 -0.145 -3.064; H -1.376 -0.956 -4.583; H -1.734 -1.910 -3.133; C 3.650 0.852 -0.460; C 2.752 1.700 0.429; C 3.025 1.437 1.902; N 1.363 1.462 0.120; C 0.559 2.394 -0.349; N -0.621 1.993 -0.728; C -1.689 2.932 -0.971; C -2.484 2.527 -2.200; C -2.596 3.041 0.248; H 3.486 1.089 -1.513; H 3.424 -0.206 -0.312; H 4.703 1.019 -0.227; H 2.963 2.759 0.224; H 2.402 2.076 2.530; H 2.798 0.398 2.143; H 4.073 1.624 2.145; H 0.874 3.445 -0.401; H -1.246 3.923 -1.157; H -3.274 3.251 -2.409; H -2.953 1.553 -2.039; H -1.840 2.455 -3.078; H -3.409 3.750 0.072; H -3.031 2.066 0.478; H -2.032 3.371 1.123"}}, {"species": "iPr-fmd", "name": "the neutral radical of the N,N'-diisopropylformamidinato ligand", "formula": "C7H15N2", "smiles": "CC(C)[N]C=NC(C)C", "spin": "doublet", "⟨S²⟩_in_ωB97M-V": 0.785}], "run_times": ["search over shapes, conformers and spins, with the learned potential OrbMol-v2, 3 runs (24 to 73 atoms): 85 to 1,242 s each on 4 vCPUs (AMD EPYC, Intel Xeon).", "PBE0-D3(BJ) relaxations and vibrations, in the DFT code (73 atoms): 118 s on one H200.", "single points in four functionals, with PBE0's charges and bond orders, in the DFT code (73 atoms): 61 s on one H200.", "PBE0-D3(BJ) relaxations and vibrations, in the DFT code (49 atoms): 1,124 s on 32 vCPUs (AMD EPYC).", "single points in four functionals, with PBE0's charges and bond orders, in the DFT code (49 atoms): 302 s on 32 vCPUs (AMD EPYC).", "PBE0-D3(BJ) relaxations and vibrations, in the DFT code (24 atoms): 159 s on 8 vCPUs (AMD EPYC).", "single points in four functionals, with PBE0's charges and bond orders, in the DFT code (24 atoms): 88 s on 8 vCPUs (AMD EPYC).", "PBE0-D3(BJ) single points of the two unrelaxed fragments, in the DFT code (49 atoms): 24 s on 32 vCPUs (AMD EPYC)."]}